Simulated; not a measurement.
{"material": "amorphous Si₀.₇Ta₀.₃O₂.₁₅ on InP", "family": "amorphous insulators on silicon, germanium and other cubic channels", "design": {"channel": "InP", "host": "Si", "guest": "Ta", "share": 0.3, "nitrogen": 0}, "what": "one periodic stack of amorphous Si₀.₇Ta₀.₃O₂.₁₅ and InP(001), with two interfaces", "formula": "In48Ta14O113P40Si33", "method": "A stack is periodic, with two abrupt interfaces on InP(001), and has no native oxide, interlayer, hydrogen or fixed charge. Both of the channel's faces end in In. The insulator has just enough extra anions to take the electrons of the faces' cut bonds. The insulator was melted and quenched between the faces by the learned potential PET-MAD, with every mass set to 25 u, under restraints that keep the channel whole, its back bonds free of anions, the anions apart and the film unpolarised. Then r²SCAN relaxed it for up to about eight steps at one k-point, with the channel's inner planes held, and lined up the two sides by the potentials at their atoms. The insulator's edges are medians over 6 cells of the glass alone, which PET-MAD quenched and r²SCAN relaxed. They are from PBE0 with 1/ε∞ of exact exchange, in one snapshot of PET-MAD's zero-point and 300 K vibrations. The channel's edges are HSE06's at r²SCAN's lattice, with the valence edge raised as spin–orbit coupling raises r²SCAN's. The code is our DFT code, but for the channel's lattice and spin–orbit shift and the glass's ε∞, which are VASP's.", "check_against_measurements": {"summary": "This method failed its check, against internal photoemission from one group on 12 channels and photoemission from seven groups on silicon. Between channels, a change in the insulator's conduction edge over the channel's valence edge was 0.68 eV off (root mean square), where 0.5 was allowed and predicting no change gives 0.70. A change of insulator was 0.69 eV off for electrons, against 0.64, and 0.87 for holes, against 0.92. Without silica, both were about twice as far off as predicting no change. Against internal photoemission, the conduction edges of insulators other than silica lay 0.5 eV too low on silicon, on average, and 0.5 eV too high on germanium. Barriers for holes were 0.7 eV too high on average, and Al₂O₃'s and HfO₂'s on silicon 0.9 to 2.3 eV too high. Nine of the alloy channels weren't compared, SiGe among them. The channel's gap, which the barrier for electrons subtracts, is unchecked, as are the density, the permittivity and the bonds.", "properties": {}}, "caveats": ["The potential feels no long-range field, and it sets where the ions near the interface end up, and so the interface's dipole. Melting eight pairs again in r²SCAN moved their mean barriers by up to 0.7 eV, and the standard errors leave that out.", "A stack has a gap if r²SCAN gives it over 0.3 eV at its one k-point. The others are averaged in, and the mean is unsound if they are the majority.", "By our own rule, a cell is partly crystallised if its cations' strongest Bragg peak is over half a perfect crystal's. Glassy ones have 0.15 to 0.4 of it, and some lie between.", "The hybrid's gaps of these glasses can miss those of real films by about 2 eV either way. Silica's is 9.9 eV against a measured 8.9 (Afanas'ev and Stesmans, 2000)."], "this_stack": {"electron_barrier_ev": 2.404, "hole_barrier_ev": 4.303, "r2scan_gap_at_one_k_point_ev": 1.855}, "mean_of_all_stacks": {"electron_barrier_ev": 2.918, "hole_barrier_ev": 3.788, "percent_with_a_gap": 100.0}, "partly_crystallised": false, "strongest_bragg_peak_of_the_cations": 0.176, "mean_atom_of_the_channel_faces": {"bonds_to_insulator_anions": 2.5, "bonds_to_insulator_cations": 0.25, "bonds_along_the_face": 0.0, "share_with_under_four_bonds": 0.0}, "largest_force_left_ev_angstrom": 0.082, "quench_ps": 13.8, "structure_from_learned_potential": {"lattice_angstrom": [[11.81, 0.0, 0.0], [0.0, 11.81, 0.0], [0.0, 0.0, 33.937]], "sites_fractional": [["In", 0.9798, 0.9846, 0.4331], ["In", 0.2819, 0.2609, 0.4308], ["In", 0.0373, 0.5063, 0.4228], ["In", 0.2514, 0.754, 0.4192], ["In", 0.5082, 0.9934, 0.444], ["In", 0.7331, 0.2158, 0.4458], ["In", 0.5222, 0.5006, 0.4316], ["In", 0.7511, 0.7395, 0.4326], ["P", 0.1494, 0.3692, 0.3847], ["P", 0.3937, 0.1184, 0.3916], ["P", 0.1123, 0.8793, 0.3861], ["P", 0.3891, 0.6206, 0.3894], ["P", 0.6416, 0.3647, 0.3936], ["P", 0.8709, 0.1295, 0.3948], ["P", 0.6265, 0.8731, 0.3944], ["P", 0.8828, 0.62, 0.3899], ["In", 0.0006, 0.2485, 0.3487], ["In", 0.255, 0.0079, 0.3493], ["In", 0.9961, 0.7485, 0.3451], ["In", 0.2595, 0.5057, 0.3445], ["In", 0.5054, 0.2516, 0.3489], ["In", 0.7488, 0.0017, 0.3497], ["In", 0.5068, 0.7561, 0.3474], ["In", 0.7507, 0.4965, 0.3479], ["P", 0.125, 0.125, 0.3045], ["P", 0.375, 0.375, 0.3045], ["P", 0.125, 0.625, 0.3045], ["P", 0.375, 0.875, 0.3045], ["P", 0.625, 0.125, 0.3045], ["P", 0.875, 0.375, 0.3045], ["P", 0.625, 0.625, 0.3045], ["P", 0.875, 0.875, 0.3045], ["In", 0.0, 0.0, 0.261], ["In", 0.25, 0.25, 0.261], ["In", 0.0, 0.5, 0.261], ["In", 0.25, 0.75, 0.261], ["In", 0.5, 0.0, 0.261], ["In", 0.75, 0.25, 0.261], ["In", 0.5, 0.5, 0.261], ["In", 0.75, 0.75, 0.261], ["P", 0.125, 0.375, 0.2175], ["P", 0.375, 0.125, 0.2175], ["P", 0.125, 0.875, 0.2175], ["P", 0.375, 0.625, 0.2175], ["P", 0.625, 0.375, 0.2175], ["P", 0.875, 0.125, 0.2175], ["P", 0.625, 0.875, 0.2175], ["P", 0.875, 0.625, 0.2175], ["In", 0.0, 0.25, 0.174], ["In", 0.25, 0.0, 0.174], ["In", 0.0, 0.75, 0.174], ["In", 0.25, 0.5, 0.174], ["In", 0.5, 0.25, 0.174], ["In", 0.75, 0.0, 0.174], ["In", 0.5, 0.75, 0.174], ["In", 0.75, 0.5, 0.174], ["P", 0.125, 0.125, 0.1305], ["P", 0.375, 0.375, 0.1305], ["P", 0.125, 0.625, 0.1305], ["P", 0.375, 0.875, 0.1305], ["P", 0.625, 0.125, 0.1305], ["P", 0.875, 0.375, 0.1305], ["P", 0.625, 0.625, 0.1305], ["P", 0.875, 0.875, 0.1305], ["In", 0.9951, 0.0048, 0.085], ["In", 0.2595, 0.2432, 0.0875], ["In", 0.0002, 0.5024, 0.0874], ["In", 0.2459, 0.7559, 0.0853], ["In", 0.489, 0.0107, 0.0885], ["In", 0.7503, 0.2515, 0.0864], ["In", 0.4973, 0.5028, 0.0866], ["In", 0.752, 0.746, 0.0896], ["P", 0.1396, 0.3794, 0.0488], ["P", 0.392, 0.1416, 0.0401], ["P", 0.1206, 0.882, 0.0384], ["P", 0.3816, 0.6377, 0.0442], ["P", 0.6257, 0.3802, 0.0443], ["P", 0.8792, 0.1361, 0.0401], ["P", 0.616, 0.8729, 0.0542], ["P", 0.871, 0.6251, 0.046], ["In", 0.0294, 0.2753, 0.9981], ["In", 0.2453, 0.0312, 0.0025], ["In", 0.9755, 0.7601, 0.9994], ["In", 0.2596, 0.5052, 0.0045], ["In", 0.5701, 0.2448, 0.9894], ["In", 0.7261, 0.9969, 0.0117], ["In", 0.5073, 0.7679, 0.0008], ["In", 0.7756, 0.4779, 0.9991], ["O", 0.1788, 0.1575, 0.4604], ["O", 0.0839, 0.0702, 0.8746], ["Ta", 0.1736, 0.1417, 0.9167], ["Si", 0.0093, 0.5429, 0.9549], ["O", 0.4939, 0.9657, 0.9167], ["O", 0.2377, 0.5512, 0.7893], ["O", 0.9122, 0.9466, 0.8979], ["O", 0.8409, 0.833, 0.544], ["Si", 0.8923, 0.797, 0.5014], ["O", 0.2895, 0.291, 0.6627], ["Ta", 0.0727, 0.6753, 0.707], ["O", 0.3025, 0.4433, 0.6052], ["O", 0.3029, 0.1959, 0.577], ["O", 0.452, 0.4475, 0.6649], ["O", 0.4874, 0.9548, 0.6933], ["O", 0.5781, 0.4417, 0.4916], ["Si", 0.4892, 0.4415, 0.8529], ["Ta", 0.7095, 0.553, 0.5083], ["O", 0.1, 0.9751, 0.7647], ["Si", 0.8164, 0.2567, 0.938], ["O", 0.2275, 0.5885, 0.5477], ["O", 0.3995, 0.3403, 0.8505], ["O", 0.6005, 0.6449, 0.6486], ["Ta", 0.0529, 0.1132, 0.745], ["Ta", 0.7585, 0.2849, 0.5554], ["O", 0.1986, 0.7449, 0.6861], ["O", 0.3154, 0.8425, 0.9015], ["O", 0.704, 0.4291, 0.5508], ["O", 0.7207, 0.6469, 0.5542], ["Ta", 0.144, 0.668, 0.5074], ["O", 0.0107, 0.4791, 0.6074], ["O", 0.2941, 0.8497, 0.6273], ["O", 0.8246, 0.844, 0.7635], ["O", 0.9461, 0.4348, 0.9774], ["O", 0.6694, 0.8292, 0.6856], ["Ta", 0.7689, 0.373, 0.8476], ["Si", 0.9882, 0.983, 0.8594], ["O", 0.2883, 0.0317, 0.9405], ["Si", 0.0134, 0.6119, 0.619], ["O", 0.2983, 0.6311, 0.9258], ["O", 0.2465, 0.346, 0.7581], ["Si", 0.6513, 0.6634, 0.9403], ["O", 0.7144, 0.7603, 0.8221], ["Si", 0.0861, 0.403, 0.8817], ["O", 0.3819, 0.4602, 0.9636], ["O", 0.2669, 0.7764, 0.5022], ["O", 0.2477, 0.996, 0.5101], ["O", 0.4641, 0.2541, 0.5231], ["O", 0.3269, 0.8969, 0.4424], ["O", 0.9454, 0.2065, 0.9476], ["O", 0.3919, 0.3795, 0.4613], ["O", 0.468, 0.3345, 0.7611], ["Si", 0.8072, 0.7359, 0.576], ["O", 0.1291, 0.2946, 0.9057], ["O", 0.8306, 0.4686, 0.4892], ["O", 0.3108, 0.0666, 0.6606], ["O", 0.7745, 0.5398, 0.8479], ["Ta", 0.4676, 0.1874, 0.575], ["O", 0.8129, 0.339, 0.9001], ["O", 0.1216, 0.5799, 0.9788], ["O", 0.0187, 0.3841, 0.4655], ["O", 0.5532, 0.2369, 0.929], ["O", 0.7869, 0.2376, 0.5051], ["O", 0.1418, 0.1626, 0.7024], ["O", 0.9322, 0.6561, 0.9537], ["O", 0.4714, 0.7448, 0.7081], ["Si", 0.9814, 0.3546, 0.5902], ["O", 0.1871, 0.4656, 0.8577], ["O", 0.4592, 0.9262, 0.4993], ["O", 0.2788, 0.6742, 0.8517], ["Si", 0.176, 0.4642, 0.7594], ["Si", 0.3742, 0.9245, 0.9337], ["O", 0.7046, 0.9928, 0.8012], ["O", 0.6798, 0.696, 0.8946], ["O", 0.0691, 0.0233, 0.949], ["Si", 0.1444, 0.0809, 0.4973], ["O", 0.8697, 0.918, 0.9801], ["Si", 0.6396, 0.7767, 0.6424], ["Si", 0.1817, 0.2456, 0.5633], ["O", 0.0529, 0.4367, 0.7777], ["O", 0.0282, 0.7782, 0.5081], ["O", 0.0334, 0.8658, 0.8397], ["Ta", 0.5935, 0.0908, 0.9114], ["Si", 0.2472, 0.7263, 0.6409], ["Si", 0.3931, 0.2025, 0.8505], ["O", 0.4701, 0.2946, 0.6147], ["O", 0.1761, 0.1912, 0.9725], ["O", 0.6023, 0.1243, 0.462], ["O", 0.354, 0.6434, 0.6457], ["O", 0.6129, 0.3834, 0.8484], ["O", 0.0261, 0.5553, 0.5148], ["Si", 0.4133, 0.5564, 0.9324], ["O", 0.4052, 0.4648, 0.5361], ["Si", 0.7069, 0.8602, 0.7889], ["Ta", 0.9156, 0.029, 0.9446], ["O", 0.5297, 0.8444, 0.6263], ["Si", 0.2748, 0.1734, 0.6867], ["O", 0.3717, 0.5507, 0.7289], ["O", 0.6348, 0.197, 0.5717], ["Si", 0.2841, 0.4684, 0.5585], ["Ta", 0.4147, 0.9501, 0.6419], ["Ta", 0.4758, 0.6015, 0.6809], ["Si", 0.0232, 0.7398, 0.8607], ["Si", 0.7604, 0.0714, 0.8357], ["O", 0.469, 0.512, 0.8919], ["Si", 0.4588, 0.3792, 0.5037], ["O", 0.0419, 0.7329, 0.7582], ["O", 0.926, 0.0429, 0.7278], ["O", 0.0685, 0.6405, 0.8317], ["O", 0.2065, 0.3664, 0.5408], ["O", 0.1176, 0.1589, 0.5356], ["Si", 0.3741, 0.371, 0.6373], ["O", 0.8456, 0.3729, 0.7965], ["Si", 0.3533, 0.2572, 0.7643], ["O", 0.1406, 0.5328, 0.7197], ["Ta", 0.4814, 0.4931, 0.7601], ["O", 0.3482, 0.1732, 0.727], ["Ta", 0.9689, 0.8764, 0.746], ["O", 0.382, 0.8735, 0.9777], ["O", 0.9499, 0.3639, 0.5427], ["O", 0.0913, 0.2764, 0.5982], ["O", 0.6092, 0.0708, 0.974], ["O", 0.5996, 0.8504, 0.7591], ["Si", 0.9621, 0.4397, 0.503], ["O", 0.9832, 0.8278, 0.6958], ["O", 0.0301, 0.4962, 0.9099], ["O", 0.507, 0.1385, 0.8632], ["O", 0.5077, 0.6507, 0.9465], ["O", 0.4823, 0.5281, 0.8149], ["O", 0.9947, 0.3561, 0.8484], ["O", 0.7453, 0.7903, 0.6133], ["O", 0.7726, 0.1262, 0.929], ["O", 0.6363, 0.6201, 0.4614], ["O", 0.5889, 0.5435, 0.726], ["O", 0.8973, 0.0418, 0.8304], ["O", 0.2929, 0.1635, 0.88], ["O", 0.7534, 0.2082, 0.836], ["Si", 0.1932, 0.5828, 0.8327], ["O", 0.8624, 0.2927, 0.6012], ["O", 0.823, 0.6814, 0.4893], ["O", 0.1549, 0.6262, 0.4536], ["Si", 0.7641, 0.676, 0.8577], ["O", 0.4624, 0.0431, 0.5994], ["O", 0.7028, 0.5427, 0.9505], ["Si", 0.3282, 0.8996, 0.491], ["O", 0.98, 0.6186, 0.6658], ["O", 0.017, 0.223, 0.7829], ["Si", 0.5583, 0.8495, 0.7137], ["O", 0.8914, 0.7186, 0.8688], ["O", 0.6961, 0.0225, 0.8741], ["O", 0.6655, 0.7663, 0.9712], ["O", 0.1132, 0.7419, 0.8978], ["Si", 0.9779, 0.3464, 0.8007], ["O", 0.7523, 0.3048, 0.9758], ["O", 0.0308, 0.0123, 0.4881], ["O", 0.8638, 0.869, 0.4614], ["O", 0.139, 0.6738, 0.6164], ["O", 0.9243, 0.6766, 0.591], ["Si", 0.2511, 0.7244, 0.8955], ["O", 0.3528, 0.1822, 0.804]]}, "structure_after_r2scan": {"lattice_angstrom": [[11.81, 0.0, 0.0], [0.0, 11.81, 0.0], [0.0, 0.0, 33.937]], "sites_fractional": [["In", 0.977, 0.9793, 0.4343], ["In", 0.2777, 0.2562, 0.4309], ["In", 0.0384, 0.5032, 0.4245], ["In", 0.2489, 0.7522, 0.4203], ["In", 0.5061, 0.9895, 0.4455], ["In", 0.729, 0.2129, 0.4456], ["In", 0.5181, 0.4959, 0.4316], ["In", 0.7495, 0.7338, 0.4333], ["P", 0.1483, 0.3677, 0.3849], ["P", 0.3922, 0.1146, 0.3924], ["P", 0.1108, 0.8774, 0.3869], ["P", 0.3871, 0.6198, 0.3902], ["P", 0.6404, 0.3622, 0.3938], ["P", 0.8704, 0.1263, 0.3957], ["P", 0.6257, 0.8707, 0.3957], ["P", 0.8834, 0.6166, 0.3912], ["In", 0.9987, 0.2471, 0.3489], ["In", 0.2533, 0.0064, 0.3493], ["In", 0.9946, 0.7462, 0.3454], ["In", 0.2585, 0.5053, 0.3446], ["In", 0.503, 0.2491, 0.3492], ["In", 0.7479, 0.9997, 0.35], ["In", 0.5058, 0.7551, 0.3477], ["In", 0.7499, 0.4952, 0.3482], ["P", 0.125, 0.125, 0.3045], ["P", 0.375, 0.375, 0.3045], ["P", 0.125, 0.625, 0.3045], ["P", 0.375, 0.875, 0.3045], ["P", 0.625, 0.125, 0.3045], ["P", 0.875, 0.375, 0.3045], ["P", 0.625, 0.625, 0.3045], ["P", 0.875, 0.875, 0.3045], ["In", 0.0, 0.0, 0.261], ["In", 0.25, 0.25, 0.261], ["In", 0.0, 0.5, 0.261], ["In", 0.25, 0.75, 0.261], ["In", 0.5, 0.0, 0.261], ["In", 0.75, 0.25, 0.261], ["In", 0.5, 0.5, 0.261], ["In", 0.75, 0.75, 0.261], ["P", 0.125, 0.375, 0.2175], ["P", 0.375, 0.125, 0.2175], ["P", 0.125, 0.875, 0.2175], ["P", 0.375, 0.625, 0.2175], ["P", 0.625, 0.375, 0.2175], ["P", 0.875, 0.125, 0.2175], ["P", 0.625, 0.875, 0.2175], ["P", 0.875, 0.625, 0.2175], ["In", 0.0, 0.25, 0.174], ["In", 0.25, 0.0, 0.174], ["In", 0.0, 0.75, 0.174], ["In", 0.25, 0.5, 0.174], ["In", 0.5, 0.25, 0.174], ["In", 0.75, 0.0, 0.174], ["In", 0.5, 0.75, 0.174], ["In", 0.75, 0.5, 0.174], ["P", 0.125, 0.125, 0.1305], ["P", 0.375, 0.375, 0.1305], ["P", 0.125, 0.625, 0.1305], ["P", 0.375, 0.875, 0.1305], ["P", 0.625, 0.125, 0.1305], ["P", 0.875, 0.375, 0.1305], ["P", 0.625, 0.625, 0.1305], ["P", 0.875, 0.875, 0.1305], ["In", 0.9923, 0.0062, 0.0849], ["In", 0.2557, 0.2468, 0.087], ["In", 0.9963, 0.5055, 0.0873], ["In", 0.2418, 0.7587, 0.0851], ["In", 0.4848, 0.0148, 0.0883], ["In", 0.7454, 0.2557, 0.0865], ["In", 0.4923, 0.5067, 0.0868], ["In", 0.7481, 0.7497, 0.0895], ["P", 0.1308, 0.379, 0.0478], ["P", 0.3848, 0.143, 0.0383], ["P", 0.1118, 0.8809, 0.0371], ["P", 0.373, 0.6373, 0.0431], ["P", 0.6162, 0.3806, 0.0441], ["P", 0.871, 0.1368, 0.0402], ["P", 0.6073, 0.8728, 0.0537], ["P", 0.8615, 0.6234, 0.0454], ["In", 0.0141, 0.2738, 0.9984], ["In", 0.2362, 0.03, 0.0017], ["In", 0.9618, 0.7589, 0.9987], ["In", 0.2472, 0.5057, 0.0034], ["In", 0.5539, 0.245, 0.9891], ["In", 0.7143, 0.9998, 0.0113], ["In", 0.4955, 0.7704, 0.0003], ["In", 0.7611, 0.478, 0.998], ["O", 0.1724, 0.1483, 0.4585], ["O", 0.07, 0.0664, 0.8728], ["Ta", 0.1555, 0.1415, 0.9161], ["Si", 0.9934, 0.5401, 0.9537], ["O", 0.4783, 0.9655, 0.9159], ["O", 0.2196, 0.5479, 0.7883], ["O", 0.8959, 0.9459, 0.8967], ["O", 0.8339, 0.8248, 0.5454], ["Si", 0.8881, 0.7901, 0.5028], ["O", 0.2823, 0.2781, 0.6621], ["Ta", 0.0583, 0.6741, 0.7062], ["O", 0.2967, 0.4322, 0.6049], ["O", 0.2972, 0.1893, 0.5766], ["O", 0.4416, 0.4349, 0.6649], ["O", 0.4695, 0.9421, 0.6919], ["O", 0.5755, 0.4336, 0.4917], ["Si", 0.4744, 0.4403, 0.8519], ["Ta", 0.7064, 0.5444, 0.5082], ["O", 0.0796, 0.9807, 0.7624], ["Si", 0.8005, 0.2546, 0.937], ["O", 0.2284, 0.5836, 0.549], ["O", 0.3849, 0.3394, 0.8482], ["O", 0.5872, 0.6343, 0.6482], ["Ta", 0.0291, 0.115, 0.7408], ["Ta", 0.7548, 0.2745, 0.5555], ["O", 0.1844, 0.7432, 0.6851], ["O", 0.3014, 0.8408, 0.8996], ["O", 0.702, 0.4191, 0.5508], ["O", 0.7084, 0.6388, 0.5541], ["Ta", 0.1426, 0.666, 0.5095], ["O", 0.998, 0.466, 0.6114], ["O", 0.2806, 0.8371, 0.6248], ["O", 0.8094, 0.8411, 0.7626], ["O", 0.9311, 0.4325, 0.9768], ["O", 0.6542, 0.8199, 0.6849], ["Ta", 0.7546, 0.374, 0.8465], ["Si", 0.9709, 0.9828, 0.8581], ["O", 0.271, 0.0287, 0.9392], ["Si", 0.9982, 0.6003, 0.6202], ["O", 0.2816, 0.632, 0.925], ["O", 0.2263, 0.3414, 0.7573], ["Si", 0.6351, 0.6622, 0.9392], ["O", 0.6984, 0.761, 0.8213], ["Si", 0.0611, 0.4011, 0.8793], ["O", 0.3691, 0.4602, 0.9621], ["O", 0.2633, 0.7775, 0.5066], ["O", 0.2516, 0.9991, 0.5112], ["O", 0.4572, 0.2463, 0.5225], ["O", 0.327, 0.8908, 0.4451], ["O", 0.9282, 0.204, 0.9475], ["O", 0.3877, 0.3756, 0.4615], ["O", 0.4475, 0.3195, 0.7585], ["Si", 0.7957, 0.726, 0.576], ["O", 0.101, 0.2903, 0.9024], ["O", 0.8304, 0.4621, 0.4898], ["O", 0.2937, 0.0533, 0.6598], ["O", 0.7585, 0.5413, 0.8466], ["Ta", 0.4626, 0.1772, 0.5739], ["O", 0.7993, 0.3354, 0.8986], ["O", 0.1084, 0.5743, 0.9761], ["O", 0.0226, 0.3825, 0.4677], ["O", 0.5366, 0.2357, 0.9281], ["O", 0.7851, 0.2281, 0.5056], ["O", 0.1186, 0.1557, 0.6969], ["O", 0.9182, 0.6544, 0.9529], ["O", 0.4611, 0.7308, 0.7089], ["Si", 0.9754, 0.3438, 0.5911], ["O", 0.1639, 0.4616, 0.8555], ["O", 0.4597, 0.923, 0.5018], ["O", 0.2605, 0.6699, 0.8506], ["Si", 0.1588, 0.4619, 0.7579], ["Si", 0.3581, 0.9227, 0.9324], ["O", 0.6904, 0.993, 0.7991], ["O", 0.6626, 0.6959, 0.8934], ["O", 0.0525, 0.0237, 0.9473], ["Si", 0.1434, 0.0752, 0.4969], ["O", 0.857, 0.9178, 0.98], ["Si", 0.6259, 0.7661, 0.6418], ["Si", 0.1775, 0.2404, 0.5624], ["O", 0.033, 0.438, 0.7748], ["O", 0.0235, 0.7726, 0.5102], ["O", 0.0132, 0.8652, 0.8374], ["Ta", 0.5773, 0.0908, 0.9107], ["Si", 0.2331, 0.7161, 0.6404], ["Si", 0.3753, 0.2018, 0.8499], ["O", 0.4648, 0.2827, 0.6142], ["O", 0.161, 0.1921, 0.9708], ["O", 0.5943, 0.1266, 0.4619], ["O", 0.3387, 0.6325, 0.6468], ["O", 0.5988, 0.3828, 0.8507], ["O", 0.0249, 0.552, 0.5178], ["Si", 0.3974, 0.5576, 0.931], ["O", 0.4035, 0.4566, 0.5368], ["Si", 0.6917, 0.8598, 0.7879], ["Ta", 0.899, 0.0275, 0.9436], ["O", 0.515, 0.8319, 0.6254], ["Si", 0.2547, 0.1612, 0.685], ["O", 0.358, 0.5396, 0.7285], ["O", 0.6282, 0.188, 0.5712], ["Si", 0.2815, 0.4614, 0.5583], ["Ta", 0.3997, 0.939, 0.6402], ["Ta", 0.4633, 0.5893, 0.6805], ["Si", 0.0058, 0.7401, 0.8592], ["Si", 0.7435, 0.0732, 0.8338], ["O", 0.448, 0.5146, 0.8895], ["Si", 0.4554, 0.372, 0.5035], ["O", 0.0293, 0.7339, 0.7571], ["O", 0.9049, 0.039, 0.7246], ["O", 0.05, 0.6404, 0.8302], ["O", 0.2021, 0.3615, 0.5401], ["O", 0.1122, 0.1564, 0.534], ["Si", 0.3669, 0.3571, 0.6365], ["O", 0.8214, 0.3788, 0.7933], ["Si", 0.3298, 0.2482, 0.7636], ["O", 0.1278, 0.5312, 0.7179], ["Ta", 0.4679, 0.4778, 0.7587], ["O", 0.3166, 0.1593, 0.7279], ["Ta", 0.9531, 0.8761, 0.7448], ["O", 0.3671, 0.8717, 0.9763], ["O", 0.9451, 0.3601, 0.544], ["O", 0.0885, 0.2696, 0.5979], ["O", 0.5955, 0.0703, 0.9733], ["O", 0.5846, 0.8486, 0.758], ["Si", 0.9619, 0.4372, 0.5047], ["O", 0.9689, 0.8261, 0.6948], ["O", 0.0073, 0.4941, 0.908], ["O", 0.4894, 0.1377, 0.862], ["O", 0.4922, 0.651, 0.9447], ["O", 0.4719, 0.5212, 0.8124], ["O", 0.9684, 0.359, 0.845], ["O", 0.7334, 0.7801, 0.6136], ["O", 0.7562, 0.1245, 0.9275], ["O", 0.6341, 0.6125, 0.4615], ["O", 0.5756, 0.5261, 0.7242], ["O", 0.8809, 0.0441, 0.8294], ["O", 0.277, 0.1683, 0.8808], ["O", 0.7376, 0.2099, 0.8329], ["Si", 0.1736, 0.5802, 0.8314], ["O", 0.8588, 0.2769, 0.6014], ["O", 0.8203, 0.6739, 0.4906], ["O", 0.1551, 0.6251, 0.4561], ["Si", 0.7476, 0.6768, 0.857], ["O", 0.4531, 0.0336, 0.5995], ["O", 0.6866, 0.5409, 0.949], ["Si", 0.3283, 0.8969, 0.4936], ["O", 0.9621, 0.6151, 0.6665], ["O", 0.9885, 0.226, 0.7781], ["Si", 0.5431, 0.8399, 0.7129], ["O", 0.8748, 0.7186, 0.8682], ["O", 0.6787, 0.025, 0.8719], ["O", 0.652, 0.7637, 0.9703], ["O", 0.0971, 0.7441, 0.8959], ["Si", 0.9534, 0.3493, 0.7968], ["O", 0.7345, 0.3034, 0.9741], ["O", 0.0342, 0.9989, 0.4891], ["O", 0.8604, 0.8634, 0.4632], ["O", 0.1245, 0.6609, 0.6171], ["O", 0.9092, 0.6607, 0.5912], ["Si", 0.2349, 0.7238, 0.894], ["O", 0.3287, 0.1784, 0.8043]]}, "definitions": "The barrier for holes is the channel's valence edge less the insulator's, and that for electrons is the insulator's conduction edge less the channel's. By our own rule, the glass's valence edge passes over one filled level for every 20 anions, which in oxides usually puts it 0.2 to 0.7 eV under the highest, and with nitrogen can put it further. Its conduction edge passes over up to as many empty levels that are spread over fewer than ten atoms.", "run_times": ["r²SCAN and HSE06 on the channel's crystal in our DFT code (8 atoms): 28 s on 16 vCPUs (AMD EPYC).", "melt, quench and vibrations of the glass with PET-MAD, 6 runs (107 atoms): 2,480 to 3,565 s each on 4 vCPUs (AMD EPYC).", "r²SCAN relaxation of the glass in our DFT code, 6 runs (107 atoms): 156 to 542 s each on 16 vCPUs (Intel Xeon).", "levels of the glass in our DFT code, once with HSE06 and twice with dielectric-dependent PBE0, 6 runs (107 atoms): 221 to 719 s each on 16 vCPUs (AMD EPYC, Intel Xeon).", "melt and quench of the insulator on the channel with PET-MAD, 10 runs (248 atoms): 634 to 2,780 s each on 16 vCPUs (AMD EPYC, Intel Xeon).", "r²SCAN relaxation of the stack in our DFT code, 10 runs (248 atoms): 253 to 411 s each on 16 vCPUs (AMD EPYC, Intel Xeon)."]}